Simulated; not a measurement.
{"formula": "TaCl4", "space_group": "C2/m", "property": "an error bar on a formation energy", "method": {"name": "BEEF-vdW's ensemble, starting from the crystal as relaxed in r²SCAN+rVV10", "program": "VASP 6.6.1", "settings": {"compare": "elements"}, "run_in": "BEEF-vdW", "as_run": ["Energies in BEEF-vdW, by VASP. Each spread is one standard deviation over its ensemble of functionals, with the structures and densities held.", "The crystal was relaxed again in BEEF-vdW, without spin, as its ground state had no moments, and its volume grew by 13.5%."], "by_quantity": ["formation energy: BEEF-vdW, with its ensemble's spread"], "in_general": "The crystal, its elements and competing phases are relaxed in BEEF-vdW, which has an ensemble of variants (Wellendorff et al., 2012). All variants are GGAs with the same dispersion, so their spread misses shared errors. Of our 124 nonmagnetic compounds, 65% had a measured enthalpy within one spread. BEEF-vdW's formation enthalpies averaged 0.18 eV per atom too shallow for insulators, 0.12 for carbides, nitrides and borides, and about right for intermetallics. VASP gives the energies, their parts, forces and stresses, and ASE makes the ensemble's members from the parts. Our own scripts step the structures to their minima, take differences between phases, and work out the members' spread and shares."}, "notes": ["Energies in BEEF-vdW, by VASP. Each spread is one standard deviation over its ensemble of functionals, with the structures and densities held.", "It wasn't set against any competing phase."], "caution": "Some of these results are doubtful; see the notes after them.", "values": {"formation_energy_in_BEEF-vdW_in_eV_per_atom": "-1.436 (relaxed again to an a axis 6% longer than its ground state's)", "spread_of_the_formation_energy_over_BEEF-vdW's_ensemble_in_eV_per_atom": "0.186 (relaxed again to an a axis 6% longer than its ground state's)"}, "structure": {"cell": {"a": 11.755, "b": 6.752, "c": 8.177, "beta": 131.78}, "sites": [["Ta", "4g", 0, 0.2185, 0], ["Cl", "4i", 0.2172, 0, 0.1814], ["Cl", "4i", 0.3116, 0, 0.8423], ["Cl", "8j", 0.0299, 0.2446, 0.3078]], "relaxed_in": "r²SCAN+rVV10", "starting_structure": "a measured one from the Crystallography Open Database"}, "notes_on_the_results": {"notes": ["The crystal was relaxed again in BEEF-vdW, without spin, as its ground state had no moments, and its volume grew by 13.5%.", "Formation energy: −1.436 eV per atom, with a spread of 0.186, from bcc Ta (space group Im-3m) and Cl₂ molecules.", "In BEEF-vdW the crystal relaxed again to an a axis 6% longer than its ground state's. So a difference from a value for the ground state's structure may be partly the structure's."], "on_the_method": {"uncertainty_of_the_calculation": {"formation energy": "0.19 eV per atom"}}}, "run_times": {"this_calculation": ["VASP, BEEF-vdW single point (10 atoms, 3×3×3 k-mesh, light settings): 36 s on 16 vCPUs (AMD EPYC).", "The learned potential PET-OMat, finite-difference Hessian to precondition DFT's relaxation, 3 runs (10 atoms): 8 to 10 s each on 4 vCPUs (Intel Xeon), summing to 27 s.", "VASP, BEEF-vdW relaxation, 3 runs (10 atoms): from 3.6 min (24 k-points, 3 steps) to 5.3 min (100 k-points, 3 steps) on 16 vCPUs, summing to 14 min.", "VASP, BEEF-vdW single point with its error ensemble, 3 runs: from 25 s (1 atom, 19×19×19 k-mesh) to 2.6 min (2 atoms, 1 k-point) on 16 vCPUs, summing to 5.5 min.", "Together these used 5.4 vCPU-hours."]}}